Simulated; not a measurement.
{"formula": "BaCuTeF", "space_group": "P4/nmm", "property": "relaxed structure and ground state", "method": {"name": "r²SCAN+D3", "program": "dft", "in_general": "The crystal is relaxed with density functional theory in a plane-wave PAW code, using r²SCAN+D3, with spin. That is r²SCAN, a meta-GGA functional, with the D3(BJ) correction for dispersion forces. DFT starts from a learned potential's guess (PET-MAD or PET-OMat) where that lies near the starting structure, and from the starting structure too where the guess goes far. A few collinear magnetic orders are tried wherever a moment survives, and the relaxation keeps the starting symmetry unless such an order lowers it. All this is at 0 K, for perfectly ordered crystals, without zero-point energy, spin–orbit coupling or a Hubbard U. D3 adds an attraction between pairs of atoms, whose strength goes by their elements and their numbers of neighbours. It is used with Becke–Johnson damping and without its three-body term. D4 has one, but its pair terms differ too, since they depend on charges and have other fitted numbers. In the binding between layers, chains or molecules, that difference outweighed the triples in about half of 38 crystals that we compared. For some elements the pairs' strength can change abruptly with the number of neighbours, which put steps of up to 75 meV per atom in the energies of their measured crystals as we scaled the cells. Such steps turned up with Cr, Mn, Fe, Co, Ni, Ge, Mo, Tc, Ru, Pd, In, Sn, W, Re, Tl and Pb, though seldom with some of them.", "caveats": ["Spin–orbit coupling, which is left out, may narrow this gap. In our tests on 257 tellurides, pooled over methods from PBE and r²SCAN to hybrids and G₀W₀, it took 0.2 eV off the gap in the median, and up to 0.6."]}, "structure": {"origin_choice": 2, "cell": {"a": 4.4, "c": 9.321}, "sites": [["Ba", "2c", 0.25, 0.25, 0.3425], ["Cu", "2a", 0.75, 0.25, 0], ["Te", "2c", 0.25, 0.25, 0.839], ["F", "2b", 0.75, 0.25, 0.5]], "relaxed_in": "r²SCAN+D3", "starting_structure": "a calculated one from the Materials Project", "before_relaxation": {"space_group": "P4/nmm", "origin_choice": 2, "cell": {"a": 4.449, "c": 9.527}, "sites": [["Ba", "2c", 0.25, 0.25, 0.3412], ["Cu", "2a", 0.75, 0.25, 0], ["Te", "2c", 0.25, 0.25, 0.8409], ["F", "2b", 0.75, 0.25, 0.5]]}}, "values": {"volume_Å3_per_atom": 22.55, "density_g_per_cm3": 6.4, "formation_energy_eV_per_atom": -2.146, "band_gap_eV": 1.2, "least_direct_gap_eV": 1.2, "magnetic_order": "none"}, "notes_on_the_results": {"notes": ["Relaxed BaCuTeF: space group P4/nmm, 8 atoms in the primitive cell, 22.55 Å³ per atom, 6.40 g/cm³", "Neighbours: Ba has 4 F at 2.64 Å and 4 Te at 3.54 Å [BaF₄Te₄ square antiprism]. Cu has 4 Te at 2.66 Å and 4 Cu at 3.11 Å [CuTe₄ tetrahedron]. Te has 4 Cu at 2.66 Å and 4 Ba at 3.54 Å. F has 4 Ba at 2.64 Å. The shortest Ba–Cu distance is 3.88 Å.", "Formation energy: −2.146 eV per atom, from bcc Ba (space group Im-3m), fcc Cu (space group Fm-3m), trigonal Te (space group P3_121) and F₂ molecules.", "Magnetism: no moments survive from a start with parallel spins.", "Band gap (r²SCAN+D3): 1.20 eV, direct, at Γ. Spin–orbit coupling, which is left out, may narrow this gap. In our tests on 257 tellurides, pooled over methods from PBE and r²SCAN to hybrids and G₀W₀, it took 0.2 eV off the gap in the median, and up to 0.6."]}, "run_times": {"this_calculation": ["r²SCAN+D3 single point, 2 runs (8 atoms): 9 s (75 k-points, spin-polarised) and 11 s (196 k-points) on 4 vCPUs (AMD EPYC).", "r²SCAN+D3 relaxation (8 atoms, 75 k-points, 5 steps): 10 s on 4 vCPUs (AMD EPYC).", "r²SCAN+D3 single point with band energies, 2 runs (8 atoms, 64 k-points): 6 s (bands at 3 k-points) and 11 s (bands at 58 k-points) on 4 vCPUs (AMD EPYC).", "s-dftd3, D3 dispersion energies at several volumes (8 atoms): 1 s on 4 vCPUs (Intel Xeon).", "Together these used 3.2 vCPU-minutes."]}}